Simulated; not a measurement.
{"step": "N2O* → N2* + O*", "covered_by": "dmbd*, 2 in the cell, or 1.3 a nm²", "abbreviations": {"dmbd": "2,3-dimethylbutadiene, C6H10"}, "face": "Ru(0001)", "about": "Part of a network of reactions for the thermal atomic layer deposition of Ru on itself. The slab was cut from the crystal at rev-vdW-DF2's lattice (a = 2.711, c = 4.276 Å), and is 6.4 Å thick, with its lowest 50% of atoms held. In rev-vdW-DF2's tests of this slab with Cl, CO and an adatom, a finer k-mesh than the energies' moved an energy of adsorption by up to 0.01 eV (0.5%), a wider cell (where the site was the same) by 0.01 eV (0.6%), and more held layers by 0.07 eV (3.3%), where the percentages are of those energies' mean size.", "method": "Plane-wave PAW DFT in our DFT code. rev-vdW-DF2 made the structures and vibrations, from starts that learned potentials proposed, and r²SCAN+rVV10, optB88-vdW and RPBE are single points on those structures. optB88-vdW is close kin to rev-vdW-DF2, so their agreement shows little. RPBE has no dispersion, so it binds large fragments too weakly, to the slab and to each other. A star marks what is adsorbed. Energies are electronic, with no zero-point energy unless they say so. PET-MAD ran with D3 dispersion. The slab is Ru100, with its lowest 50 atoms held, in a cell of 1.59 nm² by 25 Å, with a dipole correction. Its k-mesh is 2×2 shifted for structures and 3×3 shifted for energies, which are extrapolated from a Gaussian smearing of 0.2 eV. Each energy had a search for lower electronic states. rev-vdW-DF2's also tested for a magnet, and the other methods have spin only where it found one. In a bond or a structure the slab's atoms are marked (s) and the layer's (l), and z is from the slab's highest atom under the layer alone. Atoms count as bonded within 1.22 times the sum of their covalent radii plus 0.1 Å, and hollows of different stacking aren't told apart. Wavenumbers are with the slab held still, so by the reduced mass the stretch of a bond to one of its atoms is too low, by up to about half where that atom is much the lighter. The layer is held still too, so the stretch of a heavy atom's bond to one of its light atoms can be several times too low. The layer's copies are spectators, and whatever the equation names is added to them. Every structure has that same count, which stay whole on the slab but are arranged anew, and its energy is taken against the layer alone, as its own search arranged it, which needn't be the lowest way. What is added can squeeze the spectators into the rest of a small cell, which can cost more than on a wide face at this coverage. Only a metal atom that is added, bare or in a complex, may bond to spectators, and not if one of its ligands is their like. Any other bond to one counts as another species, and so as another step. Whether such a layer would form, or last at a process's temperature, isn't tested here. Each reactant and product is at its lowest found, in a cell of its own with the whole layer. But N2O* was sought by landing the free molecule, so a lower form may lie behind a barrier. A path may pass through such a form, and the values still count from the given one.", "the_layer_alone_in_rev-vdW-DF2": {"copies_by_their_bonds": {"C to 1 Ru (×2); C to 2 Ru; C to 3 Ru; H to 1 Ru (×2)": 1, "C to 1 Ru (×3); C to 3 Ru": 1}}, "search": "The learned potential PET-MAD began 18 scans and 40 guesses with the bonds half made, tried tops in 112 further arrangements of the spectators, and refined the lowest. DFT tried 3 of its lowest paths, and a lower one may exist. Moves between sites, of the spectators too, are taken to be faster than the step.", "known_errors": ["Against 15 barriers of small molecules on Ru, Rh, Ir and NiAl, derived from measurements (three are those of functionals that match molecular beams, one of them RPBE), the mean absolute error was 0.41 eV (46% of the mean size) in rev-vdW-DF2, 0.50 (55%) in r²SCAN+rVV10, 0.35 (39%) in optB88-vdW and 0.16 (18%) in RPBE. On average rev-vdW-DF2 put the 7 from the gas 0.56 eV (77%) too low, the 5 splittings on the surface 0.29 eV (31%) too low and the 3 recombinations 0.28 eV (22%) too high. In rev-vdW-DF2, 29 differences between them of over 0.2 eV (0.87 on average) were 58% off, and 86% had the right sign. So rev-vdW-DF2 missed our pass mark (0.2 eV and 25%, with differences under 50% off and 85% right in sign). RPBE met it. Trends between faces are barely tested. No measured case had a halogen, a precursor or a large ligand, or was on Mo or a silicide.", "That check is of clean faces. Among spectators only two values were checked, water's binding among O on Ru and CO's barrier to burning among O on Rh (with 0.44 of a layer, against the measured 0.5), and the mean absolute error was 0.18 eV (20% of the mean size) in rev-vdW-DF2, 0.33 (37%) in r²SCAN+rVV10, 0.18 (21%) in optB88-vdW and 0.27 (30%) in RPBE. These are too few for a pass.", "A lower arrangement may exist. A fragment that is no step's reactant has seldom had such a start.", "Of 161 random states and tops on covered faces, a search twice as long from another seed found one lower by over 0.1 eV for 29 (18%), by 1.12 eV at most, and only a higher one for 25. It found one for 1 of the 2 that had none.", "In 14 random cases with no spin in the narrower cells, VASP's r²SCAN+rVV10 gave the saddles' heights over their two ends within 0.008 eV of this program's on average (1.0% of their mean size), and 0.04 eV at worst."], "outcome": "The top is a saddle that was converged on DFT's forces, with a negative curvature along its mode. DFT relaxations from its two sides gave the structures before and after it. Those could stop at 0.05 eV/Å, so either may be a shelf and no true minimum.", "top_above_the_reactants_eV": {"covered": {"rev-vdW-DF2": 0.16, "RPBE": 0.14}}, "top_above_the_free_molecule_eV": {"covered": {"rev-vdW-DF2": -1.21, "r²SCAN+rVV10": -1.35, "optB88-vdW": -1.23, "RPBE": -0.08, "range": "1.27 eV, 131% of their mean size (0.14 eV without RPBE)", "signs": "agree"}, "clean": {"rev-vdW-DF2": -1.21, "r²SCAN+rVV10": -1.44, "optB88-vdW": -1.17, "RPBE": -0.12}}, "top_above_the_products_eV": {"covered": {"rev-vdW-DF2": 3.01, "r²SCAN+rVV10": 3.21, "optB88-vdW": 3.02, "RPBE": 3.2, "range": "0.20 eV, 6% of their mean size (0.20 eV without RPBE)"}, "clean": {"rev-vdW-DF2": 2.87, "r²SCAN+rVV10": 3.02, "optB88-vdW": 2.99, "RPBE": 3.12}}, "reaction_energy_eV": {"covered": {"rev-vdW-DF2": -2.85, "r²SCAN+rVV10": -3.01, "optB88-vdW": -2.97, "RPBE": -3.05, "range": "0.20 eV, 7% of their mean size (0.16 eV without RPBE)", "signs": "agree"}}, "rise_of_the_top_from_the_clean_face_eV": {"rev-vdW-DF2": 0.0, "r²SCAN+rVV10": 0.09, "optB88-vdW": -0.05, "RPBE": 0.05, "range": "0.14 eV, of values near zero (0.14 eV without RPBE)", "signs": "differ"}, "entrance": "PET-MAD pressed the molecule through the layer onto the slab and lifted it off in several ways, and DFT relaxed only the highest point of the lowest one or two, with the height of its centre held and springs that keep its bonds from stretching far, which can raise it. A point whose layer then moved by over 0.8 Å is passed over, so the easiest way in may be lower. It lay 5.9 Å from the slab, and at -0.08 eV against the free molecule in rev-vdW-DF2. So no clear barrier over the gas was seen, but the potential may hide one further in.", "rates": {"about": "By transition-state theory, at kT/h over the highest in free energy of the top and the two sides, with no tunnelling, diffusion or count of equivalent paths. Where two fragments meet, a constant is per site, and is to be multiplied by both coverages. The adsorbate's atoms vibrate harmonically on a rigid slab, with imaginary modes and those under 50 cm⁻¹ raised to that, which understates the entropy of what is loosely bound. They leave out the layer's own vibrations and the entropy of its arrangements.", "°C": [200, 300, 400], "forward": {"rev-vdW-DF2_zero_point_change_to_the_top_eV": -0.04, "rev-vdW-DF2_prefactor_over_the_top_at_300_°C_per_s": "1.4e+13", "log10_rate_constant_per_s": {"rev-vdW-DF2": [11.7, 12.0, 12.2], "r²SCAN+rVV10": [11.4, 11.7, 12.0], "optB88-vdW": [12.9, 13.0, 13.1], "RPBE": [11.9, 12.2, 12.4], "range": [1.5, 1.3, 1.1], "range_without_RPBE": [1.5, 1.3, 1.1]}}, "backward": {"rev-vdW-DF2_zero_point_change_to_the_top_eV": -0.06, "rev-vdW-DF2_prefactor_over_the_top_at_300_°C_per_s": "2.6e+12", "log10_rate_constant_per_s": {"rev-vdW-DF2": [-19.0, -13.5, -9.6], "r²SCAN+rVV10": [-21.1, -15.2, -11.1], "optB88-vdW": [-19.1, -13.6, -9.7], "RPBE": [-21.0, -15.1, -11.0], "range": [2.1, 1.7, 1.5], "range_without_RPBE": [2.1, 1.7, 1.5]}}, "from_the_gas": {"about": "Of an ideal gas that is trapped at every collision, and then either leaves or takes this step, on 15 sites a nm². It assumes a free way to where the path begins, which may be a ready hole in the layer, so the real chance may be orders of magnitude lower.", "collisions_per_site_and_s_at_10_Pa": [12000.0, 11000.0, 10000.0], "log10_chance_per_collision_if_the_way_in_is_free": {"rev-vdW-DF2": [0.0, 0.0, 0.0], "r²SCAN+rVV10": [0.0, 0.0, 0.0], "optB88-vdW": [0.0, 0.0, 0.0], "RPBE": [-2.4, -2.6, -2.7], "range": [2.4, 2.6, 2.7], "range_without_RPBE": [0.0, 0.0, 0.0]}}}, "in_rev-vdW-DF2": {"apart": {"N2O*": "N to 3 Ru; N to 1 Ru; O to 1 Ru", "N2*": "N to 1 Ru", "O*": "O to 3 Ru"}, "along_the_path": {"before": {"eV_against_the_top_on_the_structures_mesh": -0.13, "parting_N2–O3_Å": 1.39, "bonded": "N to 3 Ru; N to 1 Ru; O to 1 Ru"}, "top": {"eV_against_the_top_on_the_structures_mesh": 0.0, "parting_N2–O3_Å": 1.68, "bonded": "N to 3 Ru; N to 1 Ru; O to 1 Ru"}, "after": {"eV_against_the_top_on_the_structures_mesh": -2.02, "parting_N2–O3_Å": 3.24, "bonded": "N to 3 Ru; N to 1 Ru; O to 3 Ru"}}, "at_the_top": {"bonds_to_the_slab_Å": {"N1–Ru(s)": [2.02, 2.11, 2.15], "N2–Ru(s)": [2.17], "O3–Ru(s)": [1.92]}, "own_bonds_Å": {"N1–N2": 1.28, "N2–O3": 1.68}, "bader_charge_e": -1.29, "bader_charges_e": {"N1": -0.57, "N2": -0.08, "O3": -0.63}, "work_function_eV": {"the_layer_alone": 4.05, "with_it": 4.25}, "wavenumbers_cm-1": "434i 111 195 267 372 394 511 580 1125", "to_the_nearest_spectators_Å": ["O3–H(l) 2.38", "N1–H(l) 3.49"], "structure_Å": "N1 0.00 0.00 1.24; N2 -1.06 -0.28 1.91; O3 -2.06 1.06 1.83; Ru(s) -1.29 -0.98 -0.12; Ru(s) 1.46 -0.92 -0.04; Ru(s) 0.14 1.52 -0.09; Ru(s) -2.56 1.39 0.01; H(l) -4.01 1.83 2.97; H(l) 2.23 -2.34 2.57"}}, "notes": ["Some of the clean face's values are from a cell of another width."], "run_times": ["a search for a fragment's layers with the learned potential PET-MAD (212 atoms): 4,407 s on 16 vCPUs (AMD EPYC).", "anneals by molecular dynamics, and relaxations with a learned potential, and not DFT (132 atoms): 113 s on one shared H100.", "relaxations with a learned potential, and not DFT (132 atoms): 1 s on one shared H100.", "rev-vdW-DF2 relaxation of a slab in our DFT code, 4 runs (132 atoms): 158 to 423 s each on 16 vCPUs (AMD EPYC).", "a run of our DFT code that needed more memory (132 atoms): 815 s on 16 vCPUs (AMD EPYC).", "rev-vdW-DF2 single point on a slab in our DFT code, with a search for lower electronic states (132 atoms): 463 s on 32 vCPUs (AMD EPYC).", "a search for a fragment's poses with the learned potential PET-MAD (103 atoms): 631 s on 16 vCPUs (AMD EPYC).", "a search for a step's saddles with the learned potential PET-MAD, 2 runs (103 to 135 atoms): 1,163 to 2,370 s each on 16 vCPUs (AMD EPYC, Intel Xeon).", "a search for a fragment's poses among spectators with the learned potential PET-MAD (135 atoms): 1,107 s on 16 vCPUs (Intel Xeon).", "rev-vdW-DF2 search for a saddle and its ends in our DFT code, with the learned potential PET-MAD choosing the steps (135 atoms): 2,065 s on 16 vCPUs (AMD EPYC).", "r²SCAN+rVV10 single point on a slab in our DFT code, with a search for lower electronic states, 2 runs (132 to 135 atoms): 349 to 498 s each on 16 vCPUs (AMD EPYC, Intel Xeon).", "optB88-vdW single point on a slab in our DFT code, with a search for lower electronic states, 2 runs (132 to 135 atoms): 102 to 187 s each on 16 vCPUs (AMD EPYC, Intel Xeon).", "RPBE single point on a slab in our DFT code, with a search for lower electronic states, 2 runs (132 to 135 atoms): 103 to 108 s each on 16 vCPUs (AMD EPYC).", "rev-vdW-DF2 single point on a slab in our DFT code, with a search for lower electronic states, 2 runs (132 to 135 atoms): 83 to 886 s each on 16 vCPUs (AMD EPYC).", "rev-vdW-DF2 force constants of an adsorbate by finite differences in our DFT code (135 atoms): 595 s on 16 vCPUs (AMD EPYC)."]}